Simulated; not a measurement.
{"formula": "C30H24MnN4O8", "space_group": "P-1", "property": "magnetic ordering temperature, exchange couplings and magnons", "method": {"name": "r²SCAN+rVV10 fit to collinear orders' energies, with a classical Monte Carlo", "program": "The DFT code and UppASD 6.0.2", "known_error": "On insulators in our tests, it came within a quarter of the measured ordering temperature for 8 of 17, and was mostly too high."}, "notes": ["These values belong to the calculated collinear order, which may well not be the real one, and another order would have others.", "The couplings are from the energies of collinear orders, with the relaxed crystal held. 12 runs were made, in cells of up to 134 atoms. The k-meshes have 18 points.", "The Curie–Weiss temperature is much rougher than an ordering temperature, and can have the wrong sign where couplings compete.", "With the same couplings, quantum spins S would have mean-field and Curie–Weiss temperatures (S + 1)/S times as large as these classical ones.", "For Cr, Mn, Fe and Ni, r²SCAN's couplings are about 1.2 to 2.2 times too strong (judging by Alaei et al., arXiv:2504.15764). Classical spins order too low, which partly hides that in the temperature.", "The remaining notes are on the crystal's structure and ground state.", "Without a U, the gap in r²SCAN+rVV10 of a compound with moments on an open d shell can be several times too narrow.", "r²SCAN+rVV10 can choose the wrong magnetic order, or give one to a crystal that really has none."], "caution": "Some of these results are doubtful; see the notes after them.", "values": {"curie_temperature_K": null}, "structure": {"cell": {"a": 8.346, "b": 9.585, "c": 9.482, "alpha": 105.57, "beta": 103.68, "gamma": 109.32}, "sites": [["N", "2i", 0.0108, 0.816, 0.8056], ["N", "2i", 0.1848, 0.9235, 0.4687], ["H", "2i", 0.0654, 0.7341, 0.1712], ["H", "2i", 0.0669, 0.9209, 0.4016], ["H", "2i", 0.1683, 0.158, 0.3652], ["H", "2i", 0.1866, 0.1765, 0.8526], ["H", "2i", 0.1869, 0.3747, 0.5834], ["H", "2i", 0.1963, 0.5548, 0.7538], ["H", "2i", 0.192, 0.7727, 0.9575], ["H", "2i", 0.1742, 0.5304, 0.0667], ["H", "2i", 0.2851, 0.237, 0.0362], ["H", "2i", 0.412, 0.493, 0.2445], ["H", "2i", 0.4474, 0.085, 0.8487], ["H", "2i", 0.4602, 0.3438, 0.4723], ["Mn", "1a", 0, 0, 0], ["C", "2i", 0.0019, 0.5654, 0.5636], ["C", "2i", 0.0916, 0.2266, 0.3438], ["C", "2i", 0.101, 0.3495, 0.4663], ["C", "2i", 0.1093, 0.6113, 0.7198], ["C", "2i", 0.1094, 0.735, 0.8355], ["C", "2i", 0.1701, 0.7172, 0.248], ["C", "2i", 0.2322, 0.6051, 0.1906], ["C", "2i", 0.2491, 0.0207, 0.6229], ["C", "2i", 0.2453, 0.8121, 0.4082], ["C", "2i", 0.3671, 0.5835, 0.2907], ["C", "2i", 0.382, 0.7928, 0.511], ["C", "2i", 0.3935, 0.0066, 0.7263], ["C", "2i", 0.4055, 0.1272, 0.2118], ["C", "2i", 0.4395, 0.6755, 0.4488], ["C", "2i", 0.454, 0.8941, 0.6736], ["O", "2i", 0.167, 0.204, 0.9533], ["O", "2i", 0.1783, 0.1139, 0.6663], ["O", "2i", 0.2459, 0.0177, 0.1559], ["O", "2i", 0.4584, 0.2503, 0.1819]], "relaxed_in": "r²SCAN+rVV10", "starting_structure": "a measured one from the Crystallography Open Database"}, "ground_state": {"method": "r²SCAN+rVV10", "program": "dft", "energy_above_hull_meV_per_atom": 171, "magnetic_order": "ferromagnetic", "kind_of_order_is_decided_in_this_method": false}, "notes_on_the_results": {"notes": ["The fit is too poor for any of the figures below to be given as a value. Such a misfit comes from couplings of more than two spins, from orbitals that are filled differently in different orders, or from longer couplings than could be fitted.", "They are fitted to E = −Σ J e·e over pairs of unit vectors, so a positive J favours parallel spins. There are 3 couplings, out to 9.6 Å, which take in those of longer bonds. Of the couplings, 2 are too small to tell from none, and taken as none. The fit misses the energies by 0.14 meV per spin, where those energies span 0.42 meV per spin. The spins are Mn 5.0 μB, by the orders' net moments.", "The chief couplings in meV, each with the first atom's number of such neighbours: Mn–Mn −0.09 (2 at 8.35 Å).", "All of one atom's couplings add up to: Mn −0.17 meV.", "Cooled in UppASD, the model ends in a spiral or canted state, 0.17 meV per spin below this order. In that state the Mn–Mn pairs at 8.35 Å that are parallel in this order have a mean cosine of −1.00. The gain is under twice what the fit misses its own energies by, so it doesn't show which state is really lower.", "In a classical Monte Carlo (UppASD) it is disordered even at a twenty-fifth of the 0.67 K of mean field, so no ordering temperature or magnons are given. Its couplings of over a twentieth of the strongest join the spins only into chains. The Curie–Weiss temperature is −0.67 K.", "The remaining notes are on the crystal's structure and ground state.", "Its volume ends 5% smaller than in the measured structure from which it began. The calculation leaves out thermal and zero-point expansion.", "The magnetic order is undecided, since the lowest states are too close to rank with confidence. The spins lie 8.3 Å or more apart and hardly couple, so they would be paramagnetic at all but the lowest temperatures."]}, "run_times": {"this_property": ["r²SCAN+rVV10 single point, 12 runs (134 atoms, 18 k-points, spin-polarised): 34 s to 1.7 min each on 16 vCPUs (AMD EPYC), summing to 11 min.", "UppASD, classical Heisenberg Monte Carlo temperature scan with the model's ground state (1 spin and 1 coupling per cell, supercells of some thousands of spins): 12 s on 16 vCPUs (Intel Xeon).", "Together these used 3.0 vCPU-hours."]}}